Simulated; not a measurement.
{"formula": "Cu6OF11", "space_group": "P1", "property": "band gap", "method": {"name": "HSE06, without phonons or spin–orbit coupling", "program": "dft", "known_error": "In our tests on nine magnetic oxides of copper, HSE06's gap was always wider than the measured one, by 1.4 eV on average."}, "notes": ["HSE06 can hold up moments and open a false gap in a compound of more than divalent copper that is really a metal.", "The remaining notes are on the crystal's structure and ground state.", "r²SCAN can choose the wrong magnetic order, or give one to a crystal that really has none."], "values": {"band_gap_eV": 1.95, "gap_type": null, "least_direct_gap_eV": null}, "structure": {"cell": {"a": 3.2, "b": 4.571, "c": 13.791, "alpha": 88.78, "beta": 89.32, "gamma": 84.12}, "sites": [["Cu", "1a", 0, 0, 0], ["Cu", "1a", 0.0083, 0.0267, 0.6598], ["Cu", "1a", 0.4614, 0.4699, 0.5067], ["Cu", "1a", 0.4932, 0.4896, 0.1688], ["Cu", "1a", 0.5101, 0.5096, 0.8312], ["Cu", "1a", 0.9861, 0.9791, 0.3376], ["O", "1a", 0.4981, 0.2209, 0.6119], ["F", "1a", 0.0144, 0.7207, 0.568], ["F", "1a", 0.0328, 0.7004, 0.2357], ["F", "1a", 0.0506, 0.722, 0.898], ["F", "1a", 0.4416, 0.7569, 0.4033], ["F", "1a", 0.4544, 0.7809, 0.0671], ["F", "1a", 0.4876, 0.8046, 0.7309], ["F", "1a", 0.5318, 0.1977, 0.2702], ["F", "1a", 0.5442, 0.2195, 0.9334], ["F", "1a", 0.9333, 0.2601, 0.4388], ["F", "1a", 0.9527, 0.2787, 0.1016], ["F", "1a", 0.9715, 0.2951, 0.7677]], "relaxed_in": "r²SCAN", "starting_structure": "a calculated one from the Materials Project"}, "ground_state": {"method": "r²SCAN", "program": "dft", "energy_above_hull_meV_per_atom": 39, "band_gap_eV": 0.18, "magnetic_order": "antiferromagnetic"}, "notes_on_the_results": {"notes": ["Whether the gap is direct is left open, since the calculated cell, of 36 atoms, is nearly 6 copies of a smaller one, whose bands it folds together."]}, "run_times": {"this_property": ["HSE06 single point with band energies (36 atoms, 24 k-points, bands at 5 k-points, spin-polarised): 3.3 min on 32 vCPUs (AMD EPYC)."]}}